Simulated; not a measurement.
{"material": "amorphous SiO₂/largely crystalline HfO₂ with an oxide layer of 75% Sc and 25% P", "family": "dipole layers between amorphous silica and largely crystalline hafnia", "design": {"dopant": "P", "codopant": "Sc", "share": 75}, "added_cations_1e14_per_cm2": {"P": 1.81, "Sc": 5.44}, "method": "Learned potentials made this structure. NEP89 quenched the two films, and PET-MAD relaxed them, and then, with every mass set to 25 u, melted the middle of the stack at 5000 K, held it at 3200 K for 4.5 ps, cooled it to 1400 K in 9 ps and then to 100 K, and relaxed it. r²SCAN at 500 eV (PAW, Γ point, dipole correction) then relaxed it for up to 12 steps, towards 0.12 eV/Å. Atoms tagged 0 stayed where the potentials put them, and those tagged 2 moved as one body. The undoped stacks' and crystalline oxides' values were calculated beforehand in the DFT code, with the same PAW files. A threshold shift is the vacuum step of a blank, which is the same stack with a layer of HfO₂, less this stack's. In trials with P alone, no chain of bonds joined the silica to the hafnia in 3 of 16 cells. The shift of such a cell is that of two separate faces with the oxide between them, and not of a bonded gate stack.", "check_against_measurements": "This method missed its check: for six elements, differences between mean shifts were 0.32 V off, where 0.25 was allowed and predicting no change gives 0.44. That supports a large change's direction, and not its size. The other quantities are unchecked. No measured shift was compared for P. Measured with Sc alone, in other stacks: −0.05 V for a whole film of its oxide, with fixed charge taken out (Adachi et al., ECS Transactions 11(4), 157, 2007).", "limits": "There is no silicon channel, gate metal or fixed charge, and the layer was put at the interface by hand. The potentials have no explicit long-range electrostatics. PET-MAD's energies favour large dipoles more than r²SCAN's do, so it probably exaggerates differences between layers. The slab's free faces can set its gap. The melt's height is fixed by an assumed volume for each oxide, which the added thickness mostly repeats.", "note": "This is one small glass. Its step scatters from glass to glass by 0.6 to 1.2 V, depending on the layer, so only the mean of many is a prediction. A state's shares are as the DFT code divides it among the atoms, and another division would give other shares.", "zero_of_the_shifts": "The blank only adds HfO₂ to HfO₂, which should shift nothing, yet its vacuum step lies 0.26 ± 0.05 V from that of the stack with no layer, for an unknown cause. So the zero of these shifts is unsure by about that much, and those from the blank were mostly more negative than the measured ones. This layer's mean shift is negative from the blank and positive from the stack with no layer, so the calculation doesn't show which way it moves a threshold.", "threshold_shift_of_all_cells_V": {"mean": -0.219, "standard_error": 0.077, "cells": 128, "mean_from_the_stack_with_no_layer": 0.046}, "r2SCAN": {"vacuum_step_hafnia_less_silica_eV": -1.057, "slab_gap_eV": 4.099, "highest_filled_state_shares": {"O": 0.94, "Si": 0.0, "Hf": 0.04, "Sc": 0.01, "P": 0.0}, "lowest_empty_state_shares": {"O": 0.39, "Si": 0.0, "Hf": 0.6, "Sc": 0.01, "P": 0.0}, "threshold_shift_V": -0.493, "largest_force_left_eV_per_angstrom": 0.05, "dopants": {"P": {"effective_coordination_number": 3.99, "oxygen_bond_angstrom": 1.543, "share_of_its_oxygens_on_Si": 0.0, "share_of_its_oxygens_on_Hf": 0.62}, "Sc": {"effective_coordination_number": 5.05, "oxygen_bond_angstrom": 2.094, "share_of_its_oxygens_on_Si": 0.28, "share_of_its_oxygens_on_Hf": 0.6}}, "Si_O_Si_bridges": 45, "oxygens_on_one_Si": 6, "O_O_bonds": 0}, "structure_from_the_learned_potentials": {"cell_angstrom": [10.5, 10.5, 29.0], "elements": "O O Si O O O O O O O Si O O O Si Si O O Si Si O O Si Si O O Si O Si Si O Si Si Si Si Si O Si Si O Si O Si O O O O O Si O O O O O O Si O O O O O O O Si O O Si O O O O O Hf O O Hf O O O O O Hf Hf Hf O Hf O O O O Hf O O O Hf O O Hf Hf O O O O O O O Hf O O O Hf Hf Hf O O O O O O O O Hf O O O Hf Hf Hf O Hf O Hf O O Hf O O O O Hf Hf Hf O O Sc O O Sc O Sc O O O P P O O O Sc Sc O O O O O Sc", "tags": "0101110100101101000010010111110001110000000001010000111101111101111110002112122122111122222122111122112112122111211221212211211212222112112212211111111111111111111111", "positions_angstrom": [[8.918, 8.432, 8.326], [3.378, 0.018, 12.187], [9.775, 1.052, 7.093], [8.009, 10.137, 10.105], [9.991, 8.241, 10.679], [5.678, 0.602, 11.009], [4.837, 8.443, 7.924], [1.728, 6.649, 10.86], [6.283, 1.078, 8.54], [0.777, 1.049, 6.505], [6.683, 7.784, 11.981], [5.702, 6.305, 5.496], [1.129, 10.474, 10.588], [4.87, 6.632, 9.913], [7.134, 6.383, 6.368], [1.767, 10.311, 12.077], [3.78, 4.45, 5.241], [2.109, 9.531, 5.38], [1.842, 8.138, 6.222], [5.511, 2.351, 7.894], [10.43, 6.726, 12.823], [2.535, 3.349, 7.195], [4.111, 5.93, 5.892], [7.83, 3.822, 10.361], [6.579, 3.515, 7.672], [1.439, 8.776, 12.396], [0.481, 1.281, 9.905], [3.904, 5.093, 11.713], [0.629, 7.584, 11.646], [8.622, 8.628, 9.898], [4.159, 5.885, 7.516], [8.142, 3.76, 7.394], [2.794, 3.078, 8.764], [10.183, 1.723, 12.701], [2.36, 5.146, 11.042], [8.545, 4.004, 13.448], [8.94, 2.442, 6.793], [2.239, 0.499, 6.078], [9.228, 8.556, 6.736], [8.087, 7.658, 5.966], [5.133, 6.892, 8.359], [8.111, 5.044, 6.369], [3.501, 2.99, 5.93], [4.367, 2.756, 8.963], [4.866, 2.257, 6.42], [10.272, 2.099, 11.104], [2.849, 6.98, 5.573], [6.333, 4.505, 10.355], [3.508, 9.333, 8.254], [3.264, 0.193, 7.36], [6.653, 6.576, 7.91], [2.259, 8.384, 7.791], [7.436, 7.696, 10.528], [8.269, 1.834, 16.275], [1.514, 4.385, 12.153], [4.544, 9.971, 11.202], [0.204, 7.961, 6.278], [2.47, 4.437, 9.603], [7.616, 2.229, 10.452], [6.029, 6.297, 12.3], [5.357, 8.74, 11.878], [10.039, 3.172, 13.526], [8.663, 4.085, 8.905], [6.938, 0.848, 10.019], [3.734, 9.66, 9.819], [7.371, 3.147, 14.112], [5.318, 5.551, 11.034], [1.773, 1.992, 9.287], [9.026, 5.32, 14.309], [9.102, 10.183, 6.484], [2.8, 1.732, 5.148], [9.939, 0.973, 8.712], [10.368, 7.967, 23.426], [5.158, 9.758, 20.085], [8.566, 5.175, 20.176], [6.868, 2.719, 23.428], [10.471, 2.494, 18.02], [1.621, 4.012, 23.8], [3.368, 1.244, 22.038], [3.666, 7.217, 18.891], [10.366, 9.218, 21.842], [3.368, 2.717, 23.426], [4.094, 10.389, 16.301], [10.34, 9.272, 19.762], [8.548, 10.42, 20.156], [8.369, 6.236, 18.496], [8.618, 1.573, 23.852], [3.368, 6.494, 22.04], [6.869, 6.494, 22.04], [8.616, 9.262, 23.8], [8.618, 5.381, 22.327], [1.57, 5.151, 20.222], [10.369, 6.496, 22.036], [1.617, 1.571, 23.85], [8.767, 1.33, 18.174], [6.834, 1.986, 18.315], [3.268, 10.132, 18.088], [10.443, 3.794, 19.623], [3.368, 7.968, 23.427], [5.118, 1.571, 23.852], [1.65, 10.4, 20.18], [1.348, 7.949, 19.636], [10.367, 1.245, 22.04], [8.436, 4.302, 11.808], [5.668, 8.933, 16.444], [5.118, 6.821, 23.852], [5.061, 5.902, 18.114], [6.867, 9.217, 21.844], [10.367, 3.968, 21.846], [7.844, 9.642, 15.311], [6.991, 9.031, 19.724], [3.294, 3.495, 16.432], [6.869, 7.966, 23.427], [8.877, 7.905, 19.526], [10.296, 5.462, 18.221], [5.114, 4.012, 23.801], [8.614, 4.013, 23.802], [2.787, 1.582, 16.61], [6.868, 1.244, 22.04], [5.056, 2.438, 20.284], [8.62, 6.821, 23.852], [5.118, 0.131, 22.327], [2.733, 9.215, 15.328], [1.822, 2.596, 19.669], [3.368, 3.968, 21.842], [3.566, 3.594, 19.811], [6.718, 3.442, 19.709], [1.617, 0.132, 22.325], [5.107, 5.069, 20.109], [5.118, 5.382, 22.328], [5.117, 9.262, 23.8], [8.616, 0.133, 22.327], [6.868, 3.966, 21.844], [8.707, 2.674, 19.806], [3.271, 9.014, 19.726], [1.616, 9.262, 23.798], [2.413, 6.931, 14.32], [6.482, 7.255, 18.869], [3.368, 9.216, 21.843], [10.368, 2.718, 23.428], [1.678, 6.346, 18.496], [1.617, 5.382, 22.328], [1.617, 6.821, 23.852], [4.631, 6.157, 16.21], [9.08, 7.42, 14.333], [2.25, 4.491, 15.05], [2.862, 4.78, 18.031], [7.601, 1.08, 14.588], [10.383, 10.409, 18.132], [6.376, 2.879, 16.506], [8.905, 0.879, 13.125], [5.573, 1.132, 15.702], [7.006, 4.799, 17.964], [1.811, 7.951, 15.315], [7.216, 8.946, 16.507], [0.345, 8.254, 14.999], [4.839, 3.577, 17.878], [7.923, 7.543, 16.549], [0.744, 5.011, 13.777], [1.55, 1.104, 18.329], [7.545, 9.757, 17.818], [1.789, 7.334, 16.733], [4.796, 3.757, 15.201], [1.069, 0.92, 13.043], [7.726, 8.092, 13.134], [4.037, 5.54, 14.493]]}, "structure_after_r2SCAN": {"cell_angstrom": [10.5, 10.5, 29.0], "elements": "O O Si O O O O O O O Si O O O Si Si O O Si Si O O Si Si O O Si O Si Si O Si Si Si Si Si O Si Si O Si O Si O O O O O Si O O O O O O Si O O O O O O O Si O O Si O O O O O Hf O O Hf O O O O O Hf Hf Hf O Hf O O O O Hf O O O Hf O O Hf Hf O O O O O O O Hf O O O Hf Hf Hf O O O O O O O O Hf O O O Hf Hf Hf O Hf O Hf O O Hf O O O O Hf Hf Hf O O Sc O O Sc O Sc O O O P P O O O Sc Sc O O O O O Sc", "tags": "0101110100101101000010010111110001110000000001010000111101111101111110002112122122111122222122111122112112122111211221212211211212222112112212211111111111111111111111", "positions_angstrom": [[8.918, 8.432, 8.326], [3.342, -0.03, 12.194], [9.775, 1.052, 7.093], [7.969, 10.12, 10.093], [9.936, 8.228, 10.649], [5.656, 0.594, 11.021], [4.837, 8.443, 7.924], [1.686, 6.626, 10.798], [6.283, 1.078, 8.54], [0.777, 1.049, 6.505], [6.622, 7.74, 11.866], [5.702, 6.305, 5.496], [1.114, 10.448, 10.564], [4.822, 6.603, 9.897], [7.134, 6.383, 6.368], [1.728, 10.258, 12.059], [3.78, 4.45, 5.241], [2.109, 9.531, 5.38], [1.842, 8.138, 6.222], [5.511, 2.351, 7.894], [10.326, 6.633, 12.687], [2.535, 3.349, 7.195], [4.111, 5.93, 5.892], [7.81, 3.805, 10.339], [6.579, 3.515, 7.672], [1.383, 8.723, 12.348], [0.51, 1.271, 9.876], [3.862, 5.056, 11.686], [0.57, 7.538, 11.586], [8.572, 8.615, 9.878], [4.159, 5.885, 7.516], [8.142, 3.76, 7.394], [2.794, 3.078, 8.764], [10.168, 1.681, 12.604], [2.303, 5.128, 11.009], [8.497, 3.92, 13.405], [8.94, 2.442, 6.793], [2.239, 0.499, 6.078], [9.228, 8.556, 6.736], [8.087, 7.658, 5.966], [5.133, 6.892, 8.359], [8.111, 5.044, 6.369], [3.501, 2.99, 5.93], [4.367, 2.756, 8.963], [4.866, 2.257, 6.42], [10.334, 2.144, 11.044], [2.849, 6.98, 5.573], [6.294, 4.458, 10.312], [3.508, 9.333, 8.254], [3.264, 0.193, 7.36], [6.653, 6.576, 7.91], [2.259, 8.384, 7.791], [7.347, 7.668, 10.399], [8.294, 1.534, 15.895], [1.477, 4.333, 12.096], [4.512, 9.964, 11.194], [0.204, 7.961, 6.278], [2.447, 4.436, 9.569], [7.611, 2.213, 10.444], [5.997, 6.256, 12.228], [5.302, 8.703, 11.831], [9.976, 3.083, 13.47], [8.663, 4.085, 8.905], [6.918, 0.839, 10.024], [3.71, 9.673, 9.81], [7.317, 3.029, 14.014], [5.278, 5.499, 10.986], [1.819, 1.943, 9.258], [8.975, 5.228, 14.264], [9.102, 10.183, 6.484], [2.8, 1.732, 5.148], [9.939, 0.973, 8.712], [10.392, 7.562, 22.997], [5.186, 9.399, 19.681], [8.556, 4.792, 19.722], [6.892, 2.314, 23.0], [10.481, 2.136, 17.582], [1.645, 3.607, 23.372], [3.392, 0.839, 21.61], [3.704, 6.9, 18.501], [10.39, 8.813, 21.414], [3.392, 2.312, 22.998], [4.108, 10.13, 15.871], [10.36, 8.906, 19.333], [8.577, 10.026, 19.755], [8.391, 5.862, 18.057], [8.642, 1.168, 23.424], [3.392, 6.09, 21.612], [6.893, 6.089, 21.612], [8.641, 8.857, 23.372], [8.642, 4.976, 21.899], [1.577, 4.765, 19.8], [10.393, 6.091, 21.608], [1.641, 1.166, 23.422], [8.774, 0.976, 17.764], [6.859, 1.678, 17.884], [3.335, 9.822, 17.664], [10.475, 3.418, 19.174], [3.392, 7.563, 22.999], [5.142, 1.166, 23.423], [1.657, 10.053, 19.738], [1.385, 7.593, 19.263], [10.392, 0.84, 21.611], [8.399, 4.284, 11.782], [5.69, 8.672, 15.996], [5.143, 6.416, 23.424], [5.051, 5.564, 17.695], [6.891, 8.812, 21.415], [10.391, 3.564, 21.417], [7.958, 9.403, 15.038], [7.006, 8.634, 19.331], [3.26, 3.144, 16.05], [6.894, 7.562, 22.999], [8.916, 7.53, 19.049], [10.332, 5.096, 17.789], [5.138, 3.607, 23.372], [8.639, 3.609, 23.374], [2.75, 1.225, 16.145], [6.892, 0.84, 21.612], [5.112, 2.065, 19.859], [8.644, 6.416, 23.424], [5.142, -0.274, 21.899], [2.751, 8.929, 14.951], [1.876, 2.246, 19.156], [3.392, 3.563, 21.414], [3.628, 3.21, 19.385], [6.766, 3.09, 19.296], [1.641, -0.273, 21.896], [5.151, 4.685, 19.68], [5.142, 4.977, 21.9], [5.141, 8.857, 23.372], [8.641, -0.272, 21.899], [6.892, 3.562, 21.416], [8.749, 2.293, 19.401], [3.296, 8.689, 19.294], [1.64, 8.857, 23.37], [2.244, 6.666, 14.0], [6.506, 6.883, 18.462], [3.392, 8.811, 21.415], [10.392, 2.313, 23.0], [1.706, 6.0, 18.128], [1.641, 4.977, 21.9], [1.641, 6.416, 23.424], [4.709, 5.908, 15.796], [9.014, 7.358, 14.176], [2.15, 4.316, 14.913], [2.988, 4.522, 17.66], [7.555, 0.805, 14.267], [10.383, 10.038, 17.7], [6.402, 2.668, 16.097], [8.883, 0.78, 12.834], [5.594, 0.864, 15.266], [7.001, 4.44, 17.503], [1.769, 7.727, 15.027], [7.216, 8.682, 16.152], [0.307, 8.121, 14.84], [4.824, 3.17, 17.425], [7.906, 7.274, 16.173], [0.665, 4.964, 13.712], [1.552, 0.724, 17.864], [7.506, 9.459, 17.477], [1.825, 7.087, 16.424], [4.652, 3.465, 14.75], [1.035, 0.876, 13.017], [7.711, 8.082, 12.941], [3.931, 5.272, 14.164]]}, "run_times": ["melt and quench of 2 cells with the learned potential PET-MAD, 64 runs (166 atoms): 2,189 to 5,757 s each on 4 vCPUs (AMD EPYC, Intel Xeon).", "r²SCAN relaxation, 128 runs (166 atoms): 149 to 872 s each on 16 vCPUs (AMD EPYC, Intel Xeon).", "HSE06 single point, 4 runs (166 atoms): 520 to 951 s each on 16 vCPUs (AMD EPYC, Intel Xeon)."]}